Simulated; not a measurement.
{"formula": "Tl2UGeSe4", "space_group": "P2/m", "property": "effective masses", "method": {"name": "r²SCAN+rVV10 without spin–orbit coupling or phonons, as the bare bands' conductivity masses, averaged over each edge's carriers at 300 K", "program": "The DFT code and BoltzTraP2 26.3.1"}, "notes": ["A carrier's mass is the harmonic mean over directions.", "The distance to the next band is the least at one k-point, among the states within 0.1 eV of the edge.", "The moments are held in their order, which a real crystal may have lost at 300 K. Another order, even of nearly the same energy, can halve or double a heavy mass.", "Values are capped at 50 mₑ. A heavier mass is only rough, and the interpolation's noise can make it far too light.", "In reality an actinide's 5f bands are much changed by spin–orbit coupling and by correlation, which are left out, so the figures for any edge that is made of them are only a rough guide.", "The remaining notes are on the crystal's structure and ground state.", "A partly filled 5f shell has several states in r²SCAN, and a calculation can end in one that is up to 0.1 eV per atom above the lowest, with another gap and another ranking of the magnetic orders.", "The ground state's moments on uranium are the spins alone, without the orbital moments that spin–orbit coupling brings. The real moments on uranium, and their order, may be quite different, or they may vanish.", "r²SCAN puts the filled 5f levels of uranium too high and the empty ones too low, so the real gap may be much wider than r²SCAN's.", "The ground state's two gaps alone don't show whether spin–orbit coupling has inverted the bands.", "With spin–orbit coupling a gap in r²SCAN+rVV10 is usually too narrow, unless the bands are inverted, so it needn't be nearer the real one than the gap without.", "r²SCAN+rVV10 can choose the wrong magnetic order, or give one to a crystal that really has none."], "caution": "Some of these results are doubtful; see the notes after them.", "structure": {"cell": {"a": 7.151, "b": 4.177, "c": 7.892, "beta": 107.31}, "sites": [["Tl", "1a", 0, 0, 0], ["Tl", "1e", 0.5, 0.5, 0], ["U", "1f", 0, 0.5, 0.5], ["Ge", "1g", 0.5, 0, 0.5], ["Se", "2m", 0.2361, 0, 0.7046], ["Se", "2n", 0.2619, 0.5, 0.2995]], "relaxed_in": "r²SCAN+rVV10", "starting_structure": "a calculated one from the Alexandria database"}, "values": {"electron_mass_mₑ": 6.1, "electron_masses_by_direction_mₑ": {"along b": 3.2, "at 6° from c": 7.3, "at 6° from the normal to the bc plane": 24}, "electron_density_of_states_mass_mₑ": 4.7, "effective_density_of_conduction_states_at_300_K_per_cm3": 2.6e+20, "distance_to_the_next_conduction_band_of_its_spin_eV": 0.06, "hole_mass_mₑ": 1.6, "hole_masses_by_direction_mₑ": {"along b": 0.53, "at 10° from the normal to the ab plane": "over 50", "at 10° from a": "over 50"}, "hole_density_of_states_mass_mₑ": 4.9, "effective_density_of_valence_states_at_300_K_per_cm3": 2.7e+20, "distance_to_the_next_valence_band_of_its_spin_eV": 0.3}, "ground_state": {"method": "r²SCAN+rVV10", "program": "dft", "energy_above_hull_meV_per_atom": 27, "magnetic_order": "antiferromagnetic"}, "notes_on_the_results": {"notes": ["Spin–orbit coupling, which is left out, takes much of r²SCAN+rVV10's gap, so the real masses may be far from these, and even several times lighter.", "Holes: 0.53 mₑ along b, 1100 at 10° from the normal to the ab plane and 3200 at 10° from a, with a harmonic mean of 1.60. Their density-of-states mass, with all bands and valleys, is 4.86 mₑ. At the edge's own wavevector, the next band of its spin lies 0.32 eV lower. Among the states within 0.1 eV of the edge, that vertical distance falls to about 0.30 eV.", "The gap of these bands, 0.57 eV, is well under HSE06's, 1.44, so their edges may be other states than the real ones, or have other shapes.", "The magnetic cell is twice as large as the crystal's primitive cell. That folds the bands, so the next band can be the same one, brought from another wavevector."], "on_the_method": {"known_error": "We have no test on magnets or on bands as narrow as its electrons', whose masses depend strongly on the functional, and whose real carriers often hop as small polarons."}}, "run_times": {"this_property": ["r²SCAN+rVV10 single point with band energies, 6 runs (16 atoms, 100 k-points, spin-polarised): from 20 s (bands at 1 k-point) to 1.9 min (bands at 320 k-points) on 16 vCPUs (Intel Xeon), summing to 6.8 min.", "BoltzTraP2, band interpolation and Boltzmann transport (16 atoms, 12 bands, 413 irreducible k-points): 6 s on 4 vCPUs (AMD EPYC).", "Together these used 1.8 vCPU-hours."]}}